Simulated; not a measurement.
{"formula": "SrCaNF", "space_group": "R3m", "property": "point defect", "of": {"defect": "Sr on Ca's site"}, "method": {"name": "r²SCAN supercell at one k-point, searched from several starting structures in PBEsol, corrected for its size, and set against HSE06's band edges", "program": "VASP 6.6.1, with our DFT code for the band edges and the permittivity, and pydefect 0.10.1 for the correction"}, "notes": ["Charges from +2 to −2 were calculated, in a supercell of 48 atoms whose images lie 9.6 Å apart. There, at one mean-value k-point, away from Γ, VASP relaxed 16 defect structures with PBEsol, and then, with r²SCAN, the best at each charge that the defect held. A relaxation stops, often at its first step in the second functional, once it is predicted to gain under 4 meV more in the first or 8 meV in the second, and that gain is counted. One that runs out of steps may have up to 50 meV left. The size correction (after Kumagai and Oba) uses a static permittivity of 12 to 22 by axis.", "An electron that might trap itself beside it wasn't sought. Only the nearest neighbours are listed, so longer bonds may be left out. HSE06 often makes so wide a gap too narrow, by a few tenths of an eV or, in the widest, by over 2 eV, so levels may lie further from one edge or both than is given, and one just inside the true gap may be missed. The edges' error also passes into the formation energies of charged states, and of those with a shallow or localised carrier.", "The remaining notes are on the crystal's structure and ground state.", "The gap in r²SCAN is typically 20 to 30% too narrow, by our tests."], "caution": "Some of these results are doubtful; see the notes after them.", "structure": {"cell": {"a": 3.644, "c": 17.791}, "sites": [["Sr", "3a", 0, 0, 0], ["Ca", "3a", 0, 0, 0.4805], ["N", "3a", 0, 0, 0.7462], ["F", "3a", 0, 0, 0.2378]], "relaxed_in": "r²SCAN", "starting_structure": "a calculated one from the Open Quantum Materials Database"}, "values": {"host_band_gap_eV": 2.85, "stable_charges": [0], "transition_levels": [], "formation_energy_with_fermi_level_at_valence_band_top_eV": {"0": -0.02, "-1": 3.01, "-2": 5.86}, "formation_energy_with_fermi_level_in_mid_gap_eV": -0.02, "growth_for_these_energies": {"favours_the_defect": "most", "chemical_potentials_from_elements_at_0_K_eV": {"Sr": -0.24, "Ca": -0.63}, "in_equilibrium_with": ["the phases into which the crystal would decompose, in its place", "solid Ca₂NF from the Materials Project", "solid Sr₂NF (structure by analogy)"]}}, "ground_state": {"method": "r²SCAN", "program": "our DFT code", "energy_above_hull_meV_per_atom": 21, "magnetic_order": "none"}, "notes_on_the_results": {"notes": ["Aligned by the mean electrostatic potential, HSE06's valence-band top lies 0.52 eV below r²SCAN's, and its conduction-band bottom 0.12 eV above r²SCAN's, whose gap is 2.21 eV with the supercell's settings. Unless it is said below, a deep level stays put while those edges move, so its depth changes by that edge's shift.", "No negative state was found to be stable in the gap (though the crossing (0/−1) lies only 0.17 eV inside the conduction band).", "At a charge of 0, it has 3 N at 2.54 Å and 3 F at 2.66 Å, where Ca had 3 N at 2.42 Å and 3 F at 2.65 Å. At a charge of +1 the defect has the localised hole. 58% of its orbital is on one N, with 13% in all on two Sr nearby. The N's 2 bonds to Ca, of 2.43 Å, lengthen by 0.07 Å, and its 4 bonds to Sr, of 2.50 to 2.54 Å, lengthen by between 0.03 and 0.08 Å.", "At a charge of −2 it or the atoms near it can rearrange, but the best such structure that was found misses being stable by 0.18 eV where it comes nearest: it has 3 N at 2.47 to 2.58 Å and 3 F at 2.61 to 2.69 Å, where Ca had 3 N at 2.42 Å and 3 F at 2.65 Å, and one F atom has moved 2.2 Å off its site.", "These energies put the crystal 21 meV per atom above its competing phases of other formulas, which is within the functional's error, so it is taken as level with them, which narrows the chemical potentials' range or fixes them.", "The following capture's numbers are only for information, and aren't settled, since the energy of one of its two charges isn't. At a charge of +1 the defect can capture an electron from the conduction-band bottom, which frees 2.32 eV. The atoms then move, by 1.5 amu^½ Å in mass-weighted distance, and give 0.58 eV to phonons, so the emission peaks at 1.74 eV. Of that relaxation, 0.34 eV is the correction for the cell's size, mostly for the ions' polarisation beyond it. The motion and its forces are only those within the cell. By the forces that set off that motion, the phonons' mean energy is 43 meV, and so the Huang–Rhys factor is 13. That makes the band 0.37 eV wide at half its height in the cold, and 0.45 eV at 300 K. The two states' parabolas cross 1.3 eV up, which is the classical barrier to capture without light. Any error in HSE06's gap passes into these energies.", "A hole traps itself beside it by 0.53 eV, and in the perfect crystal by 0.49 eV, so the defect hardly binds it, and the energy and levels at a charge of +1 aren't counted.", "These numbers aren't settled, and are only for information. With the Fermi level at the valence-band top, the formation energy came out at −0.55 eV at a charge of +1. A localised carrier's energy is from an orbital of the distorted cell without it, and moves with its band edge from r²SCAN to HSE06. Counted from the valence-band top, the runs put the level (+1/0) at 0.53 eV.", "F₂ and N₂ are taken as no richer than at 1000 K and 1 bar, and all else is at 0 K. When neutral it costs about nothing, so it mixes freely with the host."], "on_the_method": {"known_error": "This sort of defect wasn't checked systematically, but donors' levels deeper than 0.1 eV were 0.4 eV from measured ones on average, and anion vacancies' 0.6 eV; formation energies were 0.5 eV off for Schottky and Frenkel pairs, nearly all in halides, and a like calculation of neutral oxygen vacancies was 0.8 eV off."}}, "run_times": {"this_property": ["Our DFT code, r²SCAN single point (4 atoms, 196 k-points): 6 s on 4 vCPUs (Intel Xeon).", "Our DFT code, HSE06 single point with band energies (4 atoms, 196 k-points, bands at 2 k-points): 16 s on 16 vCPUs (AMD EPYC).", "Our DFT code, r²SCAN single point with band energies (4 atoms, 256 k-points, bands at 4 k-points): 6 s on 4 vCPUs (Intel Xeon).", "Our DFT code, r²SCAN DFPT Γ-point phonons, permittivity and Born charges with their ground state (4 atoms, 242 k-points, further k-points of its own for the field's response): 27 s on 4 vCPUs (Intel Xeon).", "pydefect, finite-size charge corrections, 20 runs: 1 to 4 s each on 4 vCPUs, summing to 33 s.", "Its runs, timed or not, include those on the perfect crystal, and any on an element, but not those behind its hull of competing phases."]}}